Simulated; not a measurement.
{"material": "amorphous Ge₂₅As₁₀Se₆₅", "family": "selector and phase-change alloys", "design": {"base": "Se", "second": "As", "second_percent": 10, "third": "Ge", "third_percent": 25, "fourth": null, "fourth_percent": 0}, "nominal_atomic_percent": {"As": 10.0, "Ge": 25.0, "Se": 65.0}, "method": "One cell of this glass, which learned potentials quenched from the melt and DFT then relaxed. One cell's values scatter about the glass's. The melts were cooled under a load, which was chosen to bring six trial glasses near their measured densities. So fast a quench leaves more disorder than a real glass has, and the composition may really crystallise or unmix. VASP then calculated the cells in r²SCAN+rVV10 at one k-point, without spin. A cell counts as relaxed if no force is over 0.15 eV/Å. A learned potential proposes how the ions follow a strain or a field, and directions in which it slides are pinned. That can leave one cell's modulus a fifth too high. The moduli are Voigt's averages, an upper bound. Neighbours are counted within 0.4 Å of the sum of their covalent radii but not across four-membered rings, and their means are over the atoms. The mean bond length averages each kind of bond's median. The formation energy is from the elements' crystals and molecules, whose runs had their own cutoff and k-meshes, with no correction. The electrons' responses are plain r²SCAN's. The spectrum is of independent electrons on a finer mesh, with the empty bands raised by HSE06's shift. Tauc's line is fitted where α is 100,000 to 400,000 per cm. The index is at 1550 nm, from that spectrum alone. The index leaves out the defects' absorption, below the Tauc gap or under 0.25 eV in r²SCAN. A nearly gapless cell's index can be a fifth from the others'.", "check_against_measurements": {"summary": "Against measurements on chalcogenide films and glasses, this method's mean error, and its root-mean-square error in a change, were: density 3% low and 4% (32 cases, and 1 with no value); Young's modulus 14% low and 20% (32 cases); index 7% high and 11% (18 cases); dielectric constant κ 4% high and 24% (8 cases, and 2 with no value); Tauc gap 22% low and 29% (27 cases). Over amorphous materials of all sorts, they were 1% high and 2% for 50 bond lengths, and 1% high and 13% for 53 coordination numbers. Between like materials the Tauc gap did no better than predicting no change. There were too few cases to judge dielectric constant κ. No formation energy or thermal conductivity was compared.", "properties": {"density": {"bar": "met", "least_change_taken_as_resolved": "10%"}, "Young's modulus": {"bar": "missed, with an error in a change of 20%, against a bar of 13% and 44% for predicting no change", "least_change_taken_as_resolved": "22%"}, "refractive index": {"bar": "missed, with an error in a change of 11%, against a bar of 3.5% and 22% for predicting no change", "least_change_taken_as_resolved": "13%"}, "mean bond length": {"bar": "missed, with an error in a change of 2.7% among films, against a bar of 2% and 22% for predicting no change", "least_change_taken_as_resolved": "4%"}, "mean coordination number": {"bar": "missed, with an error in a change of 13% (15% among films), against a bar of 10% and 69% for predicting no change", "least_change_taken_as_resolved": "17%"}}, "failed": {"Tauc gap, between like materials": "an error in a change of 29%, against a bar of 9% and 24% for predicting no change"}}, "atoms_in_the_cell": {"As": 10, "Ge": 25, "Se": 65}, "density_g_per_cm3": 4.189, "youngs_modulus_gpa": 12.562, "mean_coordination": 2.6, "mean_bond_length_angstrom": 2.391, "formation_energy_ev_per_atom": -0.158, "static_dielectric_constant": 8.082, "refractive_index": 2.509, "tauc_gap_ev": 1.623, "bulk_modulus_gpa": 8.835, "shear_modulus_gpa": 4.973, "electronic_dielectric_constant": 6.081, "hse06_gap_between_levels_at_gamma_ev": 1.536, "failures": [], "structure_from_the_learned_potential": {"cubic_cell_side_angstrom": 14.456, "positions_angstrom": {"As": [[0.518, 4.218, 10.522], [9.653, 12.875, 11.047], [4.971, 0.73, 0.256], [11.853, 5.731, 14.192], [8.559, 2.586, 10.819], [11.427, 7.51, 11.137], [4.034, 6.965, 4.443], [12.921, 3.058, 6.541], [0.967, 10.529, 1.453], [10.45, 13.666, 13.287]], "Ge": [[6.052, 13.747, 7.173], [1.709, 12.299, 9.412], [9.183, 10.395, 4.981], [6.178, 0.336, 10.542], [10.54, 5.227, 7.228], [0.113, 3.205, 13.529], [6.293, 2.485, 5.856], [8.306, 14.373, 1.591], [12.715, 11.109, 10.679], [13.301, 8.904, 13.346], [6.246, 8.004, 12.742], [3.002, 7.645, 7.537], [1.368, 1.35, 1.633], [0.594, 1.342, 8.189], [8.166, 3.761, 8.646], [8.262, 5.378, 0.106], [4.169, 9.198, 0.032], [6.511, 10.034, 6.636], [5.975, 4.883, 2.978], [14.047, 13.012, 3.321], [11.781, 7.898, 4.949], [0.234, 7.889, 6.127], [11.083, 13.596, 3.791], [3.756, 12.681, 12.499], [4.029, 9.515, 10.452]], "Se": [[8.634, 0.693, 13.826], [0.837, 2.665, 6.243], [6.995, 10.763, 4.239], [8.834, 9.129, 6.911], [5.081, 7.016, 6.627], [6.282, 2.486, 11.582], [7.911, 6.402, 12.422], [2.996, 10.343, 12.588], [9.064, 6.9, 1.762], [9.749, 2.988, 7.03], [13.859, 7.129, 4.04], [3.442, 2.42, 1.171], [1.391, 6.008, 7.028], [1.342, 13.643, 7.494], [9.465, 11.563, 13.96], [11.804, 13.172, 9.966], [6.333, 9.148, 10.654], [14.329, 2.782, 2.807], [4.159, 7.069, 13.454], [9.773, 1.006, 3.12], [13.027, 3.361, 11.752], [10.896, 9.64, 10.193], [1.762, 13.912, 2.953], [6.06, 12.849, 11.893], [8.655, 11.998, 1.697], [2.018, 9.471, 6.356], [10.266, 12.4, 5.669], [0.15, 8.333, 0.749], [6.468, 9.673, 14.44], [9.026, 5.991, 8.892], [12.831, 5.178, 7.786], [6.095, 7.242, 3.2], [0.173, 10.47, 9.435], [0.243, 10.736, 3.748], [2.862, 7.556, 9.921], [1.803, 2.247, 10.007], [12.218, 12.779, 1.833], [3.838, 11.298, 8.933], [13.273, 11.235, 13.001], [7.574, 3.785, 4.316], [13.823, 7.59, 11.438], [5.935, 3.74, 7.866], [3.148, 9.681, 2.109], [10.131, 4.159, 13.668], [6.321, 4.158, 0.692], [7.734, 0.674, 6.264], [1.89, 13.622, 11.39], [4.133, 1.523, 5.296], [10.973, 8.075, 13.531], [8.543, 0.331, 9.741], [4.655, 0.385, 8.793], [12.653, 8.806, 6.972], [14.374, 4.451, 1.152], [4.551, 13.633, 5.333], [11.223, 5.937, 2.022], [7.311, 12.031, 8.042], [1.885, 4.406, 12.518], [3.607, 13.158, 0.324], [6.128, 0.464, 2.338], [10.17, 6.158, 5.108], [3.773, 4.612, 3.803], [13.04, 14.367, 4.952], [10.756, 9.407, 3.44], [12.695, 1.531, 8.386], [0.263, 0.91, 14.04]]}}, "structure_relaxed_by_dft": {"cubic_cell_side_angstrom": 14.504, "positions_angstrom": {"As": [[0.26, 4.216, 10.592], [10.668, 13.782, 11.26], [4.922, 1.007, 0.312], [11.803, 5.396, 14.499], [7.98, 2.987, 10.894], [11.358, 8.2, 11.009], [4.087, 7.1, 4.489], [12.676, 3.027, 6.708], [0.965, 9.994, 1.314], [10.586, 0.149, 13.597]], "Ge": [[6.114, 13.829, 7.085], [2.025, 12.429, 9.536], [9.446, 10.569, 5.262], [6.038, 0.441, 10.396], [10.338, 5.328, 7.428], [14.237, 3.126, 13.538], [6.218, 2.471, 5.685], [8.19, 0.205, 1.548], [13.337, 11.446, 11.052], [13.421, 8.81, 13.37], [6.386, 7.813, 12.647], [2.974, 7.723, 7.627], [1.105, 0.82, 1.428], [0.365, 1.244, 8.322], [7.757, 4.051, 8.653], [8.239, 5.258, 0.109], [4.332, 9.066, 14.415], [6.995, 10.057, 7.26], [6.006, 4.965, 2.999], [14.112, 12.586, 3.05], [11.746, 7.844, 5.125], [0.165, 7.754, 6.272], [10.462, 13.252, 3.098], [4.136, 12.715, 12.544], [4.204, 9.553, 10.46]], "Se": [[8.25, 0.844, 13.773], [0.544, 2.694, 6.445], [7.138, 10.599, 4.797], [9.468, 9.541, 7.366], [5.085, 7.303, 6.679], [5.694, 2.518, 11.538], [8.025, 6.159, 12.388], [3.237, 10.414, 12.604], [9.017, 6.975, 1.607], [9.504, 3.114, 7.309], [13.772, 6.915, 4.234], [3.038, 2.21, 1.38], [1.42, 5.973, 7.238], [1.31, 13.67, 7.626], [10.295, 12.348, 13.096], [13.155, 13.781, 10.924], [6.51, 9.044, 10.602], [13.888, 1.436, 3.022], [4.202, 7.011, 13.252], [10.009, 1.075, 2.811], [12.74, 3.426, 11.722], [11.374, 10.463, 10.148], [1.615, 13.073, 1.871], [6.261, 12.891, 11.602], [8.593, 12.383, 1.902], [1.873, 9.433, 6.391], [10.541, 12.716, 5.393], [0.126, 7.809, 0.639], [6.667, 9.374, 14.464], [8.691, 6.29, 8.835], [12.631, 5.108, 8.038], [6.242, 7.293, 3.386], [0.621, 10.551, 9.792], [0.149, 10.293, 3.567], [2.969, 7.604, 10.008], [1.487, 2.154, 10.191], [12.22, 12.55, 1.645], [4.064, 11.314, 8.885], [13.935, 11.118, 13.341], [7.609, 3.73, 4.187], [13.718, 7.704, 11.277], [5.649, 3.796, 7.592], [3.254, 9.401, 1.971], [10.01, 3.74, 14.176], [6.118, 4.356, 0.667], [7.722, 0.731, 6.056], [2.306, 13.788, 11.516], [4.066, 1.383, 5.222], [11.047, 8.522, 13.406], [8.28, 0.838, 9.787], [4.56, 0.363, 8.602], [12.664, 8.713, 7.153], [13.456, 3.992, 1.094], [4.632, 13.587, 5.206], [11.011, 5.902, 2.226], [7.617, 12.383, 8.098], [1.517, 4.435, 12.661], [4.378, 13.142, 0.34], [6.061, 0.799, 2.399], [10.019, 6.246, 5.279], [3.835, 4.711, 3.913], [14.106, 14.298, 4.706], [10.798, 9.419, 3.628], [12.492, 1.285, 8.38], [0.06, 0.805, 13.801]]}}, "run_times": ["melt and quench on a learned NEP in LAMMPS, and an anneal on PET-MAD-S 1.6, 6 runs (100 atoms): 809 to 1,262 s each on 4 vCPUs (AMD EPYC, Intel Xeon).", "r²SCAN+rVV10 relaxation in VASP, 6 runs (100 atoms): 317 to 2,302 s each on 16 vCPUs (AMD EPYC, Intel Xeon).", "r²SCAN response to a field in VASP, 4 runs (100 atoms): 1,606 to 3,094 s each on 16 vCPUs (AMD EPYC).", "r²SCAN+rVV10 force constants in VASP, 4 runs (100 atoms): 506 to 665 s each on 16 vCPUs (AMD EPYC, Intel Xeon).", "r²SCAN+rVV10 elastic constants in VASP, 6 runs (100 atoms): 760 to 1,190 s each on 16 vCPUs (AMD EPYC, Intel Xeon).", "HSE06 levels in VASP, 4 runs (100 atoms): 191 to 423 s each on 16 vCPUs (AMD EPYC, Intel Xeon).", "r²SCAN optical spectrum in VASP, 4 runs (100 atoms): 344 to 481 s each on 16 vCPUs (AMD EPYC, Intel Xeon)."]}